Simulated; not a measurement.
{"formula": "Zn2ScSbO6", "space_group": "R3", "property": "Seebeck coefficient against doping and temperature", "of": {"carriers": "electrons"}, "method": {"name": "Boltzmann equation at a constant relaxation time, on r²SCAN's bands with spin–orbit coupling", "program": "The DFT code and BoltzTraP2 26.3.1", "known_error": "In our only tests with gaps over 1 eV in r²SCAN, on three oxides and TiCoSb, whose gaps reach 2.2 eV, it fell short of all 14 measured coefficients, typically by a third."}, "notes": ["BoltzTraP2 interpolated the bands from 142 k-points that symmetry leaves distinct, and misses further points near the edges by about 1 meV.", "Each mass is that of one parabolic band with as many electrons and the same conductivity or Seebeck coefficient.", "The values without an axis are for grains of all orientations side by side.", "While one sign of carrier conducts, the coefficient depends on how the relaxation time changes with energy, and not on its length. The second set of values has scattering in proportion to the density of states, which in doped crystals missed measurements by more, nearly always falling short, and sometimes had the wrong sign.", "The highest power factor is sought among the dopings of 10¹⁷ to 10²¹ per cm³ that give the coefficient the carriers' own sign, and leave the Fermi level within 0.5 eV of the gap.", "Doping only moves the Fermi level in the static crystal's bands, which is crude at 10²¹ per cm³. Phonon drag and polarons are left out, and whether the crystal can be so doped or so heated isn't calculated.", "The remaining notes are on the crystal's structure and ground state.", "The gap in r²SCAN is typically 20 to 30% too narrow, by our tests."], "caution": "Some of these results are doubtful; see the notes after them.", "structure": {"cell": {"a": 5.23, "c": 14.038}, "sites": [["Zn", "3a", 0, 0, 0], ["Zn", "3a", 0, 0, 0.4947], ["Sc", "3a", 0, 0, 0.2173], ["Sb", "3a", 0, 0, 0.7124], ["O", "9b", 0.0327, 0.3396, 0.7845], ["O", "9b", 0.0414, 0.6777, 0.2891]], "relaxed_in": "r²SCAN", "starting_structure": "a calculated one, made by putting other elements into a structure from the Materials Project or the Crystallography Open Database and relaxing it with the learned potential PET-OMat"}, "values": {"net_doping_per_cm3": [1e+18, 1e+19, 1e+20, 1e+21], "seebeck_coefficient_microvolt_per_K": {"300 K": [-357, -171, -49, null], "600 K": [-447, -254, -94, null], "900 K": [-501, -306, -131, null]}, "seebeck_coefficient_with_scattering_by_density_of_states_microvolt_per_K": {"300 K": [-307, -130, -27, null], "600 K": [-396, -206, -57, null], "900 K": [-448, -253, -85, null]}, "seebeck_coefficient_by_axis_microvolt_per_K": {"a": {"300 K": [-357, -172, -49, null], "600 K": [-448, -254, -94, null], "900 K": [-502, -306, -132, null]}, "c": {"300 K": [-356, -171, -49, null], "600 K": [-447, -253, -93, null], "900 K": [-501, -305, -130, null]}}, "conductivity_over_relaxation_time_1e18_per_ohm_m_s": {"300 K": [0.08, 0.79, 7.1, null], "600 K": [0.076, 0.76, 7.0, null], "900 K": [0.073, 0.72, 6.8, null]}, "conductivity_over_relaxation_time_by_axis_1e18_per_ohm_m_s": {"a": {"300 K": [0.082, 0.81, 7.4, null], "600 K": [0.079, 0.78, 7.2, null], "900 K": [0.075, 0.75, 7.0, null]}, "c": {"300 K": [0.075, 0.74, 6.6, null], "600 K": [0.071, 0.7, 6.5, null], "900 K": [0.068, 0.67, 6.3, null]}}, "fermi_level_above_the_conduction_band_bottom_eV": {"300 K": [-0.04, 0.03, 0.21, null], "600 K": [-0.14, -0.01, 0.2, null], "900 K": [-0.26, -0.07, 0.18, null]}, "conductivity_mass_in_electron_masses": {"300 K": [0.35, 0.36, 0.39, null], "600 K": [0.37, 0.37, 0.4, null], "900 K": [0.39, 0.39, 0.42, null]}, "seebeck_mass_in_electron_masses": {"300 K": [0.34, 0.35, 0.36, null], "600 K": [0.35, 0.35, 0.36, null], "900 K": [0.35, 0.36, 0.36, null]}, "highest_power_factor_over_relaxation_time_1e10_W_per_m_K2_s": {"300 K": 2.4, "600 K": 6.6, "900 K": 12}, "doping_at_that_power_factor_per_cm3": {"300 K": 2e+19, "600 K": 5e+19, "900 K": 9e+19}, "seebeck_coefficient_at_that_power_factor_microvolt_per_K": {"300 K": -129, "600 K": -137, "900 K": -139}, "gap_of_these_bands_eV": 3.34}, "ground_state": {"method": "r²SCAN", "program": "dft", "energy_above_hull_meV_per_atom": 8, "magnetic_order": "none"}, "notes_on_the_results": {"notes": ["The bands have a gap of 3.34 eV, against a gap of 3.35 eV without spin–orbit coupling.", "Within 0.3 eV of their bottom, the conduction bands have minima at Γ (one valley).", "A null Seebeck coefficient at one doping is where the Fermi level would lie over 0.5 eV beyond the gap, which wasn't calculated."]}, "run_times": {"this_property": ["r²SCAN+SOC single point with band energies, 3 runs (10 atoms, 98 k-points): from 14 s (bands at 28 k-points) to 27 s (bands at 78 k-points) on 16 vCPUs (Intel Xeon), summing to 56 s.", "BoltzTraP2, band interpolation and Boltzmann transport (10 atoms, 16 bands, 142 irreducible k-points): 9 s on 4 vCPUs (AMD EPYC).", "BoltzTraP2, band interpolation and search for valleys (10 atoms, 16 bands, 142 irreducible k-points): 3 s on 4 vCPUs (Intel Xeon).", "Together these used 16 vCPU-minutes."]}}